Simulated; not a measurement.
{"formula": "RbAgCdSe2", "space_group": "Cmme", "property": "band gap", "method": {"name": "HSE06, without phonons or spin–orbit coupling, but for the values that name the coupling", "program": "dft", "known_error": "In our tests on 80 compounds of Cu or Ag, HSE06 missed the measured gap by 0.35 eV on average, and was usually too narrow."}, "notes": ["Coordinates of k are in the reciprocal axes of the conventional cell."], "values": {"band_gap_eV": 2.3, "gap_type": "indirect", "valence_top_at": "zone-boundary point k = (0, 0, 0.5)", "conduction_bottom_at": "Γ", "least_direct_gap_eV": 2.54, "least_direct_gap_at": "Γ", "band_gap_with_spin_orbit_eV": 2.29}, "structure": {"cell": {"a": 6.336, "b": 14.398, "c": 6.259}, "sites": [["Rb", "4g", 0, 0.25, 0.2348], ["Ag", "4c", 0, 0, 0], ["Cd", "4b", 0.25, 0, 0.5], ["Se", "8m", 0, 0.1195, 0.7166]], "relaxed_in": "r²SCAN+rVV10", "starting_structure": "a calculated one, made by putting other elements into a structure from the Materials Project or the Crystallography Open Database and relaxing it with the learned potential PET-OMat"}, "ground_state": {"method": "r²SCAN+rVV10", "program": "dft", "energy_above_hull_meV_per_atom": 22, "band_gap_eV": 1.82, "magnetic_order": "none"}, "notes_on_the_results": {"notes": ["The gap with spin–orbit coupling is HSE06's, less the 0.01 eV that the coupling takes from the gap in r²SCAN on this structure."]}, "run_times": {"this_property": ["HSE06 single point with band energies (10 atoms, 36 k-points, bands at 3 k-points): 16 s on 16 vCPUs (AMD EPYC).", "r²SCAN single point, 2 runs (10 atoms): 20 s (36 k-points) and 42 s (144 k-points) on 4 vCPUs (Intel Xeon).", "r²SCAN single point with band energies, 2 runs (10 atoms, 36 k-points): 20 s (bands at 15 k-points) and 35 s (bands at 64 k-points) on 4 vCPUs (Intel Xeon).", "r²SCAN+SOC single point with band energies (10 atoms, 36 k-points, with a search for the band edges over many further k-points): 15 s on 16 vCPUs (Intel Xeon).", "Together these used 16 vCPU-minutes.", "Of these, the runs added for a study of the band edges with spin–orbit coupling (methods run: r²SCAN, r²SCAN+SOC) used 12 vCPU-minutes.", "A calculation may also rest on runs that weren't added for it."]}}